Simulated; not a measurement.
{"formula": "Ag7O8(NO3)", "space_group": "Fmm2", "property": "electric field gradients and quadrupole couplings", "method": {"name": "r²SCAN", "program": "dft", "known_error": "In our tests on 74 crystals, 83 quadrupole couplings of various elements lay typically 10% from the measured ones, and within 25% four times in five, though small ones can be far off."}, "notes": ["The gradients are for atoms at rest. Vzz is the tensor's principal value of largest size. A coupling is the size of eQVzz/h, for the isotope's tabulated quadrupole moment Q (Stone, IAEA, INDC(NDS)-0833, 2021). A site's number counts its element's sites in the structure's order."], "caution": "Some of these results are doubtful; see the notes after them.", "values": {"sites": {"Ag1": {"Vzz_1e21_V_per_m2": 0.26, "asymmetry": 0.43}, "Ag2": {"Vzz_1e21_V_per_m2": 1.34, "asymmetry": 0.88}, "Ag3": {"Vzz_1e21_V_per_m2": -3.36, "asymmetry": 0.81}, "Ag4": {"Vzz_1e21_V_per_m2": 2.11, "asymmetry": 0.7}, "N": {"Vzz_1e21_V_per_m2": -0.99, "asymmetry": 0.11, "Vzz_axis": "along a", "isotope": "14N", "quadrupole_coupling_size_MHz": 0.491, "highest_NQR_line_MHz": 0.382}, "O1": {"Vzz_1e21_V_per_m2": 21.0, "asymmetry": 0.87, "isotope": "17O", "quadrupole_coupling_size_MHz": 13.0, "highest_NQR_line_MHz": 3.51}, "O2": {"Vzz_1e21_V_per_m2": 21.2, "asymmetry": 0.92, "isotope": "17O", "quadrupole_coupling_size_MHz": 13.1, "highest_NQR_line_MHz": 3.51}, "O3": {"Vzz_1e21_V_per_m2": -8.43, "asymmetry": 0.22, "isotope": "17O", "quadrupole_coupling_size_MHz": 5.22, "highest_NQR_line_MHz": 1.55}, "O4": {"Vzz_1e21_V_per_m2": -8.4, "asymmetry": 0.19, "isotope": "17O", "quadrupole_coupling_size_MHz": 5.2, "highest_NQR_line_MHz": 1.55}}}, "structure": {"cell": {"a": 9.628, "b": 9.976, "c": 10.059}, "sites": [["Ag", "4a", 0, 0, 0], ["Ag", "8b", 0.25, 0.25, 0.0017], ["Ag", "8c", 0, 0.2469, 0.7479], ["Ag", "8d", 0.2467, 0, 0.2533], ["N", "4a", 0, 0, 0.5207], ["O", "4a", 0, 0, 0.6455], ["O", "8c", 0, 0.1091, 0.4599], ["O", "16e", 0.1427, 0.139, 0.1399], ["O", "16e", 0.145, 0.1391, 0.8628]], "relaxed_in": "r²SCAN", "starting_structure": "a calculated one from the Materials Project"}, "ground_state": {"method": "r²SCAN", "program": "dft", "energy_above_hull_meV_per_atom": 2, "magnetic_order": "none"}, "notes_on_the_results": {"notes": ["By Löwdin's projections, N's p orbital along the axis of Vzz holds 1.17 electrons, and the two across it 0.98 each on average. These counts move charge from anions to cations, so they compare only between sites with like neighbours, and to about 0.03 electron. In our tests an imbalance of under 0.2 electron followed the gradient poorly.", "At Ag1, Ag2, Ag3, Ag4, O1, O2, O3 and O4, a coarser mesh of k-points may change the gradient by up to a quarter, or by 0.04 × 10²¹ V/m² where it is small.", "Where the asymmetry is near 1, Vzz's sign and axis say little.", "The remaining notes are on the crystal's structure and ground state.", "Learned potentials relaxed some other structures of this formula and put them higher, and DFT didn't calculate them, so one may still be lower.", "By the formula's charges, there are holes on its Ag or its anions, which r²SCAN may spread too far. So the real crystal may have moments or a gap, as most other salts with such holes do in our calculations."]}, "run_times": {"this_property": ["r²SCAN single point with electric field gradients, 2 runs (19 atoms): 19 s (7×7×7 k-mesh) and 33 s (9×9×9 k-mesh) on 16 vCPUs (AMD EPYC).", "r²SCAN single point (19 atoms, 7×7×7 k-mesh): 28 s on 16 vCPUs (AMD EPYC).", "Together these used 21 vCPU-minutes."]}}